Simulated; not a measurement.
{"formula": "Ag3BiF6", "space_group": "P2_1/c", "property": "effective masses", "method": {"name": "r²SCAN without spin–orbit coupling or phonons, as the bare bands' conductivity masses, averaged over each edge's carriers at 300 K", "program": "The DFT code and BoltzTraP2 26.3.1", "known_error": "Without spin–orbit coupling, masses in compounds of Tl, Pb, Bi, Po or At can be far off, and in our tests on two lead chalcogenides were about four times the measured ones or more."}, "notes": ["A carrier's mass is the harmonic mean over directions.", "The distance to the next band is the least at one k-point, among the states within 0.1 eV of the edge.", "Spin–orbit coupling on its heavy atoms can change the masses markedly.", "Spin–orbit coupling splits a degenerate valence top, and can make the holes' density-of-states mass lighter.", "Coordinates of k are in the reciprocal axes of the conventional cell.", "The remaining notes are on the crystal's structure and ground state.", "r²SCAN puts Cu's and Ag's filled d levels too high, so such a compound's gap is typically 1 to 2 eV too narrow, and can close.", "With spin–orbit coupling a gap in r²SCAN is usually too narrow, so it needn't be nearer the real one than the gap without."], "structure": {"cell": {"a": 5.985, "b": 6.284, "c": 9.808, "beta": 120.28}, "sites": [["Ag", "2a", 0, 0, 0], ["Ag", "4e", 0.1993, 0.076, 0.7382], ["Bi", "2d", 0.5, 0, 0.5], ["F", "4e", 0.1308, 0.1731, 0.4415], ["F", "4e", 0.2355, 0.7141, 0.4044], ["F", "4e", 0.4152, 0.0912, 0.2545]], "relaxed_in": "r²SCAN", "starting_structure": "a calculated one from the Alexandria database"}, "values": {"electron_mass_mₑ": 2.2, "electron_masses_by_direction_mₑ": {"along b": 1.7, "at 3° from c": 1.9, "at 3° from the normal to the bc plane": 4.3}, "electron_density_of_states_mass_mₑ": 3.5, "effective_density_of_conduction_states_at_300_K_per_cm3": 1.7e+20, "conduction_bottom_at": "near k = (0.24, 0, 0.08)", "distance_to_the_next_conduction_band_eV": 0.19, "hole_mass_mₑ": 1.9, "hole_masses_by_direction_mₑ": {"along a": 1.2, "along b": 1.4, "normal to the ab plane": 26}, "hole_density_of_states_mass_mₑ": 4.1, "effective_density_of_valence_states_at_300_K_per_cm3": 2.1e+20, "valence_top_at": "zone-boundary point k = (0.5, 0.5, −0.5)", "distance_to_the_next_valence_band_eV": 0.0}, "ground_state": {"method": "r²SCAN", "program": "dft", "energy_above_hull_meV_per_atom": 55, "magnetic_order": "none"}, "notes_on_the_results": {"notes": ["Two bands meet at the valence top, to within 5 meV."]}, "run_times": {"this_property": ["r²SCAN single point with band energies, 6 runs (20 atoms, 36 k-points): from 11 s (bands at 59 k-points) to 37 s (bands at 320 k-points) on 16 vCPUs (AMD EPYC), summing to 2.1 min.", "r²SCAN single point with band energies (20 atoms, 36 k-points, bands at 1 k-point): 11 s on 4 vCPUs (AMD EPYC).", "BoltzTraP2, band interpolation and Boltzmann transport (20 atoms, 6 bands, 628 irreducible k-points): 21 s on 4 vCPUs (AMD EPYC).", "Together these used 37 vCPU-minutes."]}}